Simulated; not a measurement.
{"formula": "Cd(VO)2(PO4)2", "space_group": "Fdd2", "property": "orbital make-up of the electronic states", "method": {"name": "r²SCAN+U (U = 1 eV on V), with Löwdin's projections of the states", "program": "our DFT code", "known_error": "In our tests on eleven compounds of Cr to Ni, VASP's U, which acts on other orbitals than our DFT code's, gave the d states 1 to 9 points more of the valence edge, in one made the lowest empty state another band's, and moved the d states' centre up by up to 0.4 eV and the anion's p down by up to 0.6 in the five where those were compared, while another choice of orbitals often changes a share by 10 to 60% of itself."}, "notes": ["Our DFT code projects the states on free atoms' orbitals, made orthogonal by Löwdin's method, and our own script averages over energy, so counts and shares are approximate.", "A shell's centre is the mean energy of the middle 80% of its filled states, over all its element's atoms, and its marks are the means around their 10% and 90% points. Its count includes its share of the bonds, so a formally empty shell has one too.", "What a shell has below the lowest energy that is counted, as in the 2s bands of N, O and F, is left out, so its count can be short.", "In our tests against measurement (in arXiv:1505.05245 and arXiv:2007.11150), r²SCAN put the d states of Zn and Cd 1.6 to 3.2 eV too high.", "Energies are from the valence-band top, and states are counted down to −12 eV, or −17 for Cd 4d. A shell may have gaps between its marks, so its centre is a mean and needn't be a level. Weight in a distant band can pull a mark far out, and the centre too.", "The U lowers the filled states of the shell that it acts on and raises the empty ones, so these figures depend on its size.", "The shares of the highest filled and the lowest empty state are means over any states that are degenerate with them. Those within 0.3 eV can differ, since a flatter band nearby can outweigh that state.", "The rest of the states lies in shells that aren't named, such as most elements' outer s, or in no orbital, as between the atoms. Most metals' empty p shells aren't projected on, so their neighbours' counts and shares take in part of that weight.", "The remaining notes are on the crystal's structure and ground state.", "r²SCAN+U can choose the wrong magnetic order, or give one to a crystal that really has none.", "A U can give moments to a compound with one d electron that really has none, as it does the metal SrVO₃, and VO₂, whose ions really pair."], "caution": "The crystal's structure or ground state is in some doubt; see the notes after the results.", "values": {"filled_shells": {"Cd 4d": {"electrons_per_atom": 10.0, "centre_eV": -7.34, "lower_mark_eV": -7.8, "upper_mark_eV": -5.9}, "V 3d": {"electrons_per_atom": 2.9, "centre_eV": -3.17, "lower_mark_eV": -6.4, "upper_mark_eV": -0.2}, "P 3p": {"electrons_per_atom": 1.0, "centre_eV": -6.18, "lower_mark_eV": -7.6, "upper_mark_eV": -3.5}, "O 2p": {"electrons_per_atom": 5.0, "centre_eV": -3.84, "lower_mark_eV": -7.2, "upper_mark_eV": -1.7}}, "shares_within_0.3_eV_of_the_valence_band_top_percent": {"V 3d": 70, "O 2p": 27, "P 3p": 1, "the rest": 2}, "shares_within_0.3_eV_of_the_conduction_band_bottom_percent": {"V 3d": 78, "O 2p": 20, "the rest": 2}, "shares_of_the_highest_filled_state_percent": {"V 3d": 64, "O 2p": 33, "P 3p": 1, "the rest": 2}, "shares_of_the_lowest_empty_state_percent": {"V 3d": 81, "O 2p": 17, "the rest": 2}, "other_spins_edge_below_the_valence_band_top_eV": 1.36, "other_spins_edge_above_the_conduction_band_bottom_eV": 0.86, "top_and_bottom_have_opposite_spins": false}, "structure": {"cell": {"a": 11.474, "b": 15.952, "c": 7.174}, "sites": [["Cd", "8a", 0, 0, 0], ["V", "16b", 0.1114, 0.1186, 0.6067], ["P", "16b", 0.0003, 0.2082, 0.9947], ["O", "16b", -0.0005, 0.0824, 0.492], ["O", "16b", 0.012, 0.1496, 0.8272], ["O", "16b", 0.0139, 0.3472, 0.6673], ["O", "16b", 0.1065, 0.2331, 0.4731], ["O", "16b", 0.1098, 0.2646, 0.015]], "relaxed_in": "r²SCAN+U (U = 1 eV on V)", "starting_structure": "a measured one from the Crystallography Open Database"}, "ground_state": {"method": "r²SCAN+U", "program": "our DFT code", "energy_above_hull_meV_per_atom": 0, "magnetic_order": "ferromagnetic", "kind_of_order_is_decided_in_this_method": false}, "notes_on_the_results": {"notes": ["The remaining notes are on the crystal's structure and ground state.", "The magnetic order is undecided, since the lowest states are too close to rank with confidence.", "The gap depends on the order: in r²SCAN+U and on the same k-points, another state, with opposed spins and no net moment, has a gap that is 0.06 eV wider.", "The electrons with a U may settle in several states, and this is the lowest that a search found in this cell."]}, "run_times": {"this_property": ["Our DFT code, r²SCAN+U single point with density of states (30 atoms, 5×5×5 k-mesh, 10×10×10 k-mesh for the density of states, spin-polarised): 4.2 min on 16 vCPUs (AMD EPYC)."]}}